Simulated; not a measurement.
{"formula": "Ag2GeTe2Se", "space_group": "Cmc2_1", "property": "Seebeck coefficient against doping and temperature", "of": {"carriers": "electrons"}, "method": {"name": "Boltzmann equation at a constant relaxation time, on r²SCAN's bands with spin–orbit coupling and without rVV10", "program": "The DFT code and BoltzTraP2 26.3.1", "known_error": "In our tests on 18 doped crystals with gaps under 1 eV in r²SCAN, it missed 76 measured coefficients by 24 μV/K in the median, and nine in ten by under 100."}, "notes": ["BoltzTraP2 interpolated the bands from 200 k-points that symmetry leaves distinct, and misses further points near the edges by about 2 meV.", "The undoped values hang on the gap, and the coefficient above all on the assumption that electrons and holes have the same relaxation time.", "Each mass is that of one parabolic band with as many electrons and the same conductivity or Seebeck coefficient. Those are of the electrons alone, and count the undoped crystal's own among them.", "The values without an axis are for grains of all orientations side by side.", "While one sign of carrier conducts, the coefficient depends on how the relaxation time changes with energy, and not on its length. The second set of values has scattering in proportion to the density of states, which in doped crystals missed measurements by more, nearly always falling short, and sometimes had the wrong sign.", "Doping only moves the Fermi level in the static crystal's bands, which is crude at 10²¹ per cm³. Phonon drag and polarons are left out, and whether the crystal can be so doped or so heated isn't calculated.", "The remaining notes are on the crystal's structure and ground state.", "r²SCAN+rVV10 puts Cu's and Ag's filled d levels too high, so such a compound's gap is typically 0.6 to 1.1 eV too narrow, and can close."], "caution": "Some of these results are doubtful; see the notes after them.", "structure": {"cell": {"a": 13.163, "b": 7.478, "c": 7.023}, "sites": [["Ag", "8b", 0.1513, 0.165, 0], ["Ge", "4a", 0, 0.3503, 0.4902], ["Te", "8b", 0.1616, 0.1884, 0.3897], ["Se", "4a", 0, 0.3504, 0.851]], "relaxed_in": "r²SCAN+rVV10", "starting_structure": "a calculated one from the Alexandria database"}, "values": {"net_doping_per_cm3": [1e+18, 1e+19, 1e+20, 1e+21], "seebeck_coefficient_microvolt_per_K": {"300 K": [-188, -71, -81, -44], "600 K": [-135, -161, -138, -73], "900 K": [-77, -108, -176, -93]}, "seebeck_coefficient_with_scattering_by_density_of_states_microvolt_per_K": {"300 K": [-139, -14, 97, 10], "600 K": [-120, -66, 44, 93], "900 K": [-99, -87, -10, 104]}, "seebeck_coefficient_by_axis_microvolt_per_K": {"a": {"300 K": [-191, -72, -92, -31], "600 K": [-116, -162, -145, -64], "900 K": [-65, -99, -176, -88]}, "b": {"300 K": [-195, -73, -103, -47], "600 K": [-130, -175, -164, -73], "900 K": [-69, -107, -194, -90]}, "c": {"300 K": [-185, -69, -64, -48], "600 K": [-145, -154, -121, -78], "900 K": [-87, -113, -165, -99]}}, "conductivity_over_relaxation_time_1e18_per_ohm_m_s": {"300 K": [0.27, 1.9, 7.0, 26], "600 K": [0.77, 1.4, 5.5, 23], "900 K": [1.8, 2.0, 4.3, 19]}, "conductivity_over_relaxation_time_by_axis_1e18_per_ohm_m_s": {"a": {"300 K": [0.17, 1.3, 4.9, 19], "600 K": [0.53, 0.94, 3.9, 16], "900 K": [1.3, 1.4, 3.0, 13]}, "b": {"300 K": [0.18, 1.3, 5.5, 27], "600 K": [0.55, 1.0, 4.5, 22], "900 K": [1.5, 1.6, 3.6, 18]}, "c": {"300 K": [0.48, 3.2, 11, 31], "600 K": [1.2, 2.3, 8.2, 29], "900 K": [2.7, 2.9, 6.2, 26]}}, "undoped_seebeck_coefficient_microvolt_per_K": {"300 K": -224, "600 K": -123, "900 K": -73}, "undoped_seebeck_coefficient_with_scattering_by_density_of_states_microvolt_per_K": {"300 K": -256, "600 K": -128, "900 K": -100}, "undoped_seebeck_coefficient_by_axis_microvolt_per_K": {"a": {"300 K": -164, "600 K": -100, "900 K": -61}, "b": {"300 K": -222, "600 K": -114, "900 K": -64}, "c": {"300 K": -248, "600 K": -137, "900 K": -83}}, "undoped_conductivity_over_relaxation_time_1e18_per_ohm_m_s": {"300 K": 0.07, "600 K": 0.72, "900 K": 1.8}, "undoped_conductivity_over_relaxation_time_by_axis_1e18_per_ohm_m_s": {"a": {"300 K": 0.046, "600 K": 0.5, "900 K": 1.3}, "b": {"300 K": 0.045, "600 K": 0.51, "900 K": 1.5}, "c": {"300 K": 0.12, "600 K": 1.1, "900 K": 2.7}}, "undoped_carriers_of_each_sign_per_cm3": {"300 K": 2.3e+17, "600 K": 4.2e+18, "900 K": 2.3e+19}, "fermi_level_above_the_conduction_band_bottom_eV": {"300 K": [0.02, 0.14, 0.3, 0.43], "600 K": [0.03, 0.09, 0.24, 0.41], "900 K": [0.04, 0.05, 0.16, 0.39]}, "conductivity_mass_in_electron_masses": {"300 K": [0.11, 0.15, 0.4, 1.1], "600 K": [0.19, 0.23, 0.51, 1.2], "900 K": [0.5, 0.52, 0.71, 1.5]}, "seebeck_mass_in_electron_masses": {"300 K": [0.092, 0.11, 0.61, 1.5], "600 K": [0.16, 0.2, 0.59, 1.3], "900 K": [0.44, 0.45, 0.67, 1.1]}, "highest_power_factor_over_relaxation_time_1e10_W_per_m_K2_s": {"300 K": 7.5, "600 K": 16, "900 K": 21}, "doping_at_that_power_factor_per_cm3": {"300 K": 4e+20, "600 K": 4e+20, "900 K": 5e+20}, "seebeck_coefficient_at_that_power_factor_microvolt_per_K": {"300 K": -72, "600 K": -109, "900 K": -133}, "with_a_coefficient_of_at_least_100_microvolt_per_K": {"highest_power_factor_over_relaxation_time_1e10_W_per_m_K2_s": {"300 K": 1.1}, "doping_at_that_power_factor_per_cm3": {"300 K": 2e+18}, "seebeck_coefficient_at_that_power_factor_microvolt_per_K": {"300 K": -133}}, "gap_of_these_bands_eV": 0.17}, "ground_state": {"method": "r²SCAN+rVV10", "program": "dft", "energy_above_hull_meV_per_atom": 44, "magnetic_order": "none"}, "notes_on_the_results": {"notes": ["The undoped crystal's own electrons and holes change the coefficient by 10 μV/K or more up to 10¹⁹ per cm³ at 600 K and up to 10²⁰ at 900 K, and the second set's often at heavier doping and lower temperature too. Those values hang on the gap, and on giving electrons and holes the same relaxation time. r²SCAN usually makes a gap too narrow. HSE06 gives these bands a gap of 0.53 eV.", "The bands have a gap of 0.17 eV, against a gap of 0.19 eV without spin–orbit coupling.", "Within 0.3 eV of their bottom, the conduction bands have minima at a point near k = (0.07, 0, 0) (one valley, in one spin–orbit branch) and at a point near k = (1, 0.33, 0.2) (4 valleys, in one spin–orbit branch, 0.28 eV higher). Here k is in the reciprocal axes of the conventional cell. Valleys with a barrier of under 15 meV between them count as one. Where the coupling parts the spins, a valley that is named for a point may lie beside it.", "The highest power factor is sought among the dopings of 10¹⁷ to 10²¹ per cm³ that give the coefficient the carriers' own sign, and leave the Fermi level within 0.5 eV of the gap. At 300 K its coefficient is under 100 μV/K in size, so the carriers' own conduction of heat would leave a poor thermoelectric."]}, "run_times": {"this_property": ["r²SCAN single point, 2 runs (12 atoms): 14 s (36 k-points) and 27 s (120 k-points) on 4 vCPUs (AMD EPYC).", "r²SCAN single point with band energies (12 atoms, 72 k-points, bands at 85 k-points): 16 s on 16 vCPUs (AMD EPYC).", "r²SCAN single point with band energies (12 atoms, 72 k-points, bands at 12 k-points): 22 s on 4 vCPUs (AMD EPYC).", "r²SCAN+SOC single point with band energies, 4 runs (12 atoms, 72 k-points): from 38 s (bands at 30 k-points) to 95 s (bands at 109 k-points) on 16 vCPUs (AMD EPYC), summing to 3.8 min.", "BoltzTraP2, band interpolation and Boltzmann transport (12 atoms, 16 bands, 200 irreducible k-points): 9 s on 4 vCPUs (AMD EPYC).", "BoltzTraP2, band interpolation and search for valleys (12 atoms, 16 bands, 200 irreducible k-points): 6 s on 4 vCPUs (AMD EPYC).", "Together these used 71 vCPU-minutes."]}}